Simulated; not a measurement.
{"material": "amorphous SiO₂/largely crystalline HfO₂ with an oxide layer of 75% Al and 25% Ca", "family": "dipole layers between amorphous silica and largely crystalline hafnia", "design": {"dopant": "Ca", "codopant": "Al", "share": 75}, "added_cations_1e14_per_cm2": {"Al": 5.44, "Ca": 1.81}, "method": "Learned potentials made this structure. NEP89 quenched the two films, and PET-MAD relaxed them, and then, with every mass set to 25 u, melted the middle of the stack at 5000 K, held it at 3200 K for 4.5 ps, cooled it to 1400 K in 9 ps and then to 100 K, and relaxed it. r²SCAN at 500 eV (PAW, Γ point, dipole correction) then relaxed it for up to 12 steps, towards 0.12 eV/Å. Atoms tagged 0 stayed where the potentials put them, and those tagged 2 moved as one body. The undoped stacks' and crystalline oxides' values were calculated beforehand in the DFT code, with the same PAW files. A threshold shift is the vacuum step of a blank, which is the same stack with a layer of HfO₂, less this stack's.", "check_against_measurements": "This method missed its check: for six elements, differences between mean shifts were 0.32 V off, where 0.25 was allowed and predicting no change gives 0.44. That supports a large change's direction, and not its size. The other quantities are unchecked. Measured with Al alone, in other stacks: +40 mV for each 10¹⁴/cm² (Suarez-Segovia et al., IEEE Electron Device Letters), and +0.12 V for 0.56 nm of its oxide (Zheng et al., IEEE Transactions on Electron Devices, 2022). No measured shift was compared for Ca.", "limits": "There is no silicon channel, gate metal or fixed charge, and the layer was put at the interface by hand. The potentials have no explicit long-range electrostatics. PET-MAD's energies favour large dipoles more than r²SCAN's do, so it probably exaggerates differences between layers. The slab's free faces can set its gap. The melt's height is fixed by an assumed volume for each oxide, which the added thickness mostly repeats.", "note": "This is one small glass. Its step scatters from glass to glass by 0.6 to 1.2 V, depending on the layer, so only the mean of many is a prediction. A state's shares are as the DFT code divides it among the atoms, and another division would give other shares.", "zero_of_the_shifts": "The blank only adds HfO₂ to HfO₂, which should shift nothing, yet its vacuum step lies 0.26 ± 0.05 V from that of the stack with no layer, for an unknown cause. So the zero of these shifts is unsure by about that much, and those from the blank were mostly more negative than the measured ones. This layer's mean shift is negative from the blank and positive from the stack with no layer, so the calculation doesn't show which way it moves a threshold.", "threshold_shift_of_all_cells_V": {"mean": -0.211, "standard_error": 0.076, "cells": 126, "mean_from_the_stack_with_no_layer": 0.06}, "r2SCAN": {"vacuum_step_hafnia_less_silica_eV": -0.31, "slab_gap_eV": 4.39, "highest_filled_state_shares": {"O": 0.96, "Si": 0.0, "Hf": 0.04, "Al": 0.0, "Ca": 0.0}, "lowest_empty_state_shares": {"O": 0.38, "Si": 0.0, "Hf": 0.61, "Al": 0.0, "Ca": 0.0}, "threshold_shift_V": -1.379, "largest_force_left_eV_per_angstrom": 0.096, "dopants": {"Al": {"effective_coordination_number": 4.65, "oxygen_bond_angstrom": 1.828, "share_of_its_oxygens_on_Si": 0.35, "share_of_its_oxygens_on_Hf": 0.7}, "Ca": {"effective_coordination_number": 5.3, "oxygen_bond_angstrom": 2.324, "share_of_its_oxygens_on_Si": 0.92, "share_of_its_oxygens_on_Hf": 0.23}}, "Si_O_Si_bridges": 42, "oxygens_on_one_Si": 13, "O_O_bonds": 0}, "structure_from_the_learned_potentials": {"cell_angstrom": [10.5, 10.5, 28.0], "elements": "O O O O O O O O O Si O O Si Si O Si Si Si O O O O O O O Si O O O O O Si O O O O O O O O O O Si Si Si O Si O O O Si O O O Si Si O O Si Si Si O Si O Si Si O O Si O Si Si O Hf O O O O O O O Hf Hf O O O Hf Hf O Hf O O O Hf Hf O Hf O O O Hf O O O O O O Hf O O O O Hf O O Hf O Hf Hf O O O O Hf O Hf O O O O O Hf O Hf Hf O Hf Hf O Hf O Hf O O O Al O Al O O Ca Al O O Al Ca O Al O O Al O O", "tags": "1001000100101011101011011101100011011110001100100000001011101111101100002221211212211121211222111111121212112122211111221221121112222212212221221111111111111111111", "positions_angstrom": [[2.391, 2.602, 10.022], [7.977, 2.748, 6.701], [0.426, 9.484, 7.284], [1.657, 6.975, 16.99], [2.584, 2.646, 5.574], [4.185, 0.449, 6.035], [9.515, 9.741, 5.097], [3.056, 6.664, 11.623], [2.039, 4.202, 7.6], [7.746, 1.691, 7.897], [0.177, 10.139, 12.034], [6.371, 1.012, 7.44], [2.442, 1.011, 9.531], [0.568, 9.525, 5.657], [4.601, 3.925, 17.339], [5.282, 5.092, 9.527], [1.619, 7.207, 12.242], [9.56, 9.828, 8.071], [6.414, 10.496, 10.171], [1.297, 8.131, 5.16], [8.62, 6.113, 9.96], [4.023, 0.576, 9.29], [8.597, 4.931, 5.46], [0.453, 6.836, 11.186], [7.493, 2.277, 9.374], [2.969, 3.942, 10.728], [0.085, 3.268, 6.072], [10.124, 4.212, 10.975], [5.565, 6.246, 10.671], [8.351, 9.051, 7.316], [9.152, 0.88, 7.901], [5.559, 10.349, 6.693], [2.824, 4.092, 12.311], [0.647, 8.976, 15.509], [2.138, 6.81, 7.336], [2.523, 0.263, 11.055], [9.622, 9.352, 9.61], [6.738, 2.039, 11.952], [0.657, 0.877, 9.656], [9.245, 4.48, 8.044], [2.243, 1.184, 7.726], [7.773, 6.522, 7.411], [9.717, 5.716, 11.163], [4.559, 7.334, 11.474], [9.147, 3.828, 6.535], [1.614, 5.299, 5.277], [6.848, 2.72, 13.42], [8.038, 7.598, 5.074], [1.598, 0.23, 5.324], [6.657, 4.666, 8.671], [1.607, 3.85, 6.082], [4.051, 5.562, 8.594], [10.165, 6.702, 6.44], [6.602, 9.758, 5.553], [7.286, 1.278, 10.658], [1.216, 6.734, 6.0], [2.021, 5.073, 9.853], [9.004, 5.983, 12.606], [5.044, 9.86, 9.496], [2.69, 1.112, 6.157], [7.454, 8.2, 15.666], [2.141, 8.685, 12.551], [10.103, 0.052, 10.61], [4.59, 8.645, 10.496], [1.775, 10.248, 12.367], [8.066, 5.465, 8.591], [4.573, 3.892, 10.35], [8.807, 0.904, 11.002], [8.619, 6.443, 6.038], [5.19, 9.317, 7.925], [2.451, 5.576, 8.348], [8.099, 9.102, 5.704], [5.612, 3.948, 21.108], [4.142, 7.449, 22.496], [2.846, 2.202, 22.871], [6.825, 5.669, 19.136], [5.288, 9.198, 22.921], [7.33, 4.094, 16.87], [9.943, 5.118, 15.545], [8.141, 3.95, 20.918], [8.343, 7.287, 14.691], [6.728, 5.698, 21.399], [1.478, 2.202, 21.396], [4.11, 1.791, 18.621], [1.649, 5.59, 19.221], [5.131, 7.378, 12.979], [1.479, 9.2, 21.394], [0.455, 5.433, 17.573], [0.04, 2.198, 22.922], [2.473, 0.351, 18.725], [3.254, 8.735, 15.094], [2.847, 9.203, 22.868], [2.845, 5.705, 22.87], [4.142, 0.448, 22.498], [7.953, 3.959, 18.815], [4.154, 9.577, 18.652], [3.105, 3.964, 18.804], [3.384, 3.132, 15.121], [1.67, 3.766, 17.288], [6.062, 0.819, 16.957], [5.57, 5.731, 17.31], [2.892, 7.45, 20.911], [7.184, 7.334, 17.031], [5.287, 5.698, 22.921], [4.124, 5.783, 18.913], [8.096, 5.701, 22.875], [9.331, 5.919, 18.61], [4.34, 2.033, 16.461], [0.362, 3.951, 21.109], [6.852, 9.216, 19.278], [0.363, 7.451, 21.108], [0.04, 9.2, 22.921], [9.393, 7.45, 22.501], [9.456, 8.764, 17.915], [9.716, 3.504, 17.952], [3.828, 4.57, 13.995], [5.623, 3.791, 13.428], [3.079, 7.535, 18.567], [4.141, 3.948, 22.499], [8.142, 0.45, 20.917], [2.78, 0.742, 16.632], [8.098, 2.202, 22.876], [8.143, 7.449, 20.917], [8.782, 3.401, 15.674], [3.093, 6.311, 14.711], [6.729, 2.2, 21.401], [0.546, 0.576, 17.944], [4.688, 0.658, 14.882], [1.751, 9.028, 19.256], [2.892, 0.451, 20.912], [5.614, 0.45, 21.109], [9.394, 0.449, 22.5], [0.363, 0.45, 21.105], [1.477, 5.702, 21.395], [8.201, 7.613, 18.79], [5.288, 2.199, 22.926], [6.73, 9.2, 21.398], [5.746, 0.365, 18.834], [5.616, 7.449, 21.108], [9.392, 3.95, 22.503], [8.097, 9.203, 22.874], [10.004, 10.084, 16.539], [2.889, 3.95, 20.915], [0.039, 5.7, 22.924], [9.921, 1.805, 16.084], [9.73, 6.313, 14.175], [0.872, 6.876, 13.752], [0.529, 2.335, 17.664], [4.399, 7.343, 16.995], [1.656, 2.299, 19.27], [6.836, 5.852, 13.272], [4.566, 7.476, 14.987], [6.008, 8.739, 15.105], [6.89, 2.252, 19.27], [3.065, 10.454, 15.008], [0.289, 3.135, 9.306], [7.087, 1.622, 14.599], [1.856, 7.628, 15.258], [2.074, 0.52, 13.717], [8.042, 9.752, 15.779], [6.347, 0.125, 15.316], [5.542, 5.883, 15.21], [8.113, 3.711, 13.802]]}, "structure_after_r2SCAN": {"cell_angstrom": [10.5, 10.5, 28.0], "elements": "O O O O O O O O O Si O O Si Si O Si Si Si O O O O O O O Si O O O O O Si O O O O O O O O O O Si Si Si O Si O O O Si O O O Si Si O O Si Si Si O Si O Si Si O O Si O Si Si O Hf O O O O O O O Hf Hf O O O Hf Hf O Hf O O O Hf Hf O Hf O O O Hf O O O O O O Hf O O O O Hf O O Hf O Hf Hf O O O O Hf O Hf O O O O O Hf O Hf Hf O Hf Hf O Hf O Hf O O O Al O Al O O Ca Al O O Al Ca O Al O O Al O O", "tags": "1001000100101011101011011101100011011110001100100000001011101111101100002221211212211121211222111111121212112122211111221221121112222212212221221111111111111111111", "positions_angstrom": [[2.411, 2.563, 10.038], [7.977, 2.748, 6.701], [0.426, 9.484, 7.284], [1.75, 6.942, 16.79], [2.584, 2.646, 5.574], [4.185, 0.449, 6.035], [9.515, 9.741, 5.097], [3.113, 6.639, 11.494], [2.039, 4.202, 7.6], [7.746, 1.691, 7.897], [0.217, 10.15, 12.013], [6.371, 1.012, 7.44], [2.471, 0.995, 9.487], [0.568, 9.525, 5.657], [4.72, 3.906, 17.139], [5.289, 5.086, 9.512], [1.669, 7.147, 12.121], [9.56, 9.828, 8.071], [6.465, 10.459, 10.129], [1.297, 8.131, 5.16], [8.631, 6.163, 9.917], [4.089, 0.638, 9.261], [8.597, 4.931, 5.46], [0.512, 6.839, 11.033], [7.495, 2.277, 9.372], [2.986, 3.92, 10.705], [0.085, 3.268, 6.072], [10.115, 4.223, 10.875], [5.612, 6.252, 10.622], [8.351, 9.051, 7.316], [9.152, 0.88, 7.901], [5.559, 10.349, 6.693], [2.832, 4.098, 12.277], [0.728, 8.913, 15.244], [2.138, 6.81, 7.336], [2.533, 0.098, 10.901], [9.638, 9.35, 9.605], [6.735, 1.946, 11.937], [0.662, 0.889, 9.628], [9.245, 4.48, 8.044], [2.243, 1.184, 7.726], [7.773, 6.522, 7.411], [9.762, 5.739, 11.065], [4.596, 7.342, 11.401], [9.147, 3.828, 6.535], [1.614, 5.299, 5.277], [6.93, 2.776, 13.313], [8.038, 7.598, 5.074], [1.598, 0.23, 5.324], [6.657, 4.666, 8.671], [1.607, 3.85, 6.082], [4.051, 5.562, 8.594], [10.165, 6.702, 6.44], [6.602, 9.758, 5.553], [7.313, 1.245, 10.632], [1.216, 6.734, 6.0], [2.02, 5.028, 9.832], [9.079, 6.028, 12.496], [5.064, 9.883, 9.478], [2.69, 1.112, 6.157], [7.566, 8.2, 15.502], [2.163, 8.623, 12.472], [10.132, 0.057, 10.592], [4.604, 8.658, 10.446], [1.828, 10.184, 12.274], [8.066, 5.465, 8.591], [4.588, 3.881, 10.324], [8.832, 0.896, 10.989], [8.619, 6.443, 6.038], [5.19, 9.317, 7.925], [2.451, 5.576, 8.348], [8.099, 9.102, 5.704], [5.756, 3.896, 20.88], [4.287, 7.396, 22.267], [2.991, 2.149, 22.642], [6.955, 5.625, 18.927], [5.433, 9.146, 22.693], [7.432, 4.053, 16.667], [10.033, 5.052, 15.377], [8.286, 3.897, 20.69], [8.456, 7.27, 14.556], [6.873, 5.646, 21.171], [1.622, 2.149, 21.167], [4.262, 1.764, 18.414], [1.769, 5.529, 18.995], [5.171, 7.405, 12.892], [1.624, 9.148, 21.165], [0.572, 5.375, 17.342], [0.185, 2.146, 22.694], [2.627, 0.309, 18.497], [3.37, 8.737, 14.938], [2.992, 9.15, 22.64], [2.99, 5.652, 22.641], [4.287, 0.396, 22.27], [8.087, 3.911, 18.594], [4.298, 9.533, 18.459], [3.22, 3.922, 18.584], [3.539, 3.076, 14.951], [1.788, 3.718, 17.053], [6.202, 0.739, 16.773], [5.688, 5.708, 17.145], [3.037, 7.398, 20.683], [7.282, 7.326, 16.855], [5.432, 5.645, 22.693], [4.247, 5.743, 18.718], [8.241, 5.649, 22.646], [9.447, 5.847, 18.378], [4.548, 2.015, 16.285], [0.506, 3.898, 20.881], [7.003, 9.16, 19.059], [0.508, 7.398, 20.88], [0.185, 9.148, 22.693], [9.538, 7.397, 22.273], [9.57, 8.717, 17.66], [9.826, 3.414, 17.714], [3.934, 4.569, 13.902], [5.717, 3.847, 13.249], [3.187, 7.486, 18.366], [4.286, 3.895, 22.271], [8.287, 0.397, 20.688], [3.003, 0.708, 16.421], [8.243, 2.149, 22.648], [8.288, 7.396, 20.688], [8.865, 3.31, 15.473], [3.196, 6.312, 14.57], [6.874, 2.148, 21.173], [0.73, 0.516, 17.664], [4.889, 0.662, 14.631], [1.883, 8.991, 19.03], [3.036, 0.398, 20.684], [5.759, 0.398, 20.881], [9.539, 0.396, 22.271], [0.508, 0.397, 20.877], [1.622, 5.649, 21.167], [8.347, 7.564, 18.575], [5.433, 2.146, 22.697], [6.875, 9.147, 21.17], [5.891, 0.299, 18.647], [5.761, 7.396, 20.88], [9.537, 3.897, 22.274], [8.242, 9.15, 22.646], [10.137, 10.041, 16.297], [3.034, 3.898, 20.686], [0.184, 5.648, 22.695], [10.045, 1.737, 15.84], [9.817, 6.266, 14.064], [0.965, 6.761, 13.604], [0.666, 2.277, 17.412], [4.516, 7.32, 16.811], [1.78, 2.248, 19.033], [6.921, 5.895, 13.115], [4.673, 7.472, 14.852], [6.124, 8.728, 14.945], [7.027, 2.202, 19.049], [3.28, 10.456, 14.801], [0.328, 3.119, 9.262], [7.225, 1.752, 14.568], [1.972, 7.612, 15.078], [2.237, 0.514, 13.554], [8.168, 9.755, 15.547], [6.513, 0.119, 15.128], [5.642, 5.862, 15.04], [8.213, 3.756, 13.597]]}, "run_times": ["melt and quench of 2 cells with the learned potential PET-MAD, 64 runs (163 atoms): 1,989 to 5,285 s each on 4 vCPUs (AMD EPYC, Intel Xeon).", "r²SCAN relaxation, 127 runs (163 atoms): 100 to 832 s each on 16 vCPUs (AMD EPYC, Intel Xeon).", "HSE06 single point, 4 runs (163 atoms): 403 to 799 s each on 16 vCPUs (AMD EPYC, Intel Xeon)."]}